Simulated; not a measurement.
{"formula": "ZrNb3Fe8", "space_group": "R3m", "property": "electric field gradients and quadrupole couplings", "method": {"name": "r²SCAN", "program": "dft", "known_error": "In our tests on 74 crystals, none a known magnet or with a U, 83 quadrupole couplings lay typically 10% from the measured ones, but small ones can be far off, and in four salts with nearly degenerate d orbitals Fe's Mössbauer splittings were mostly 1.6 to 3 times too large."}, "notes": ["The gradients are for atoms at rest. Vzz is the tensor's principal value of largest size. A coupling is the size of eQVzz/h, for the isotope's tabulated quadrupole moment Q (Stone, IAEA, INDC(NDS)-0833, 2021). A site's number counts its element's sites in the structure's order.", "The gradients are those of the magnetic state, whose order, uneven filling of the orbitals or slight distortion can give a site a gradient or an asymmetry that the structure's symmetry forbids. Where it makes a site's atoms differ, the largest is given. An NQR line leaves out the hyperfine field of that order, which would split it.", "The remaining notes are on the crystal's structure and ground state.", "r²SCAN puts the magnetic metals Cr, Fe and Co too low in energy beside many of their compounds, so one that has been made can seem unstable, most of all where that element is among its competing phases.", "A non-collinear magnetic order, of which none was calculated, may be lower.", "r²SCAN can give a metal moments that are too large, or that the real one lacks, and can choose the wrong order."], "caution": "Some of these results are doubtful; see the notes after them.", "structure": {"cell": {"a": 4.912, "c": 24.093}, "sites": [["Zr", "3a", 0, 0, 0], ["Nb", "3a", 0, 0, 0.1275], ["Nb", "3a", 0, 0, 0.4989], ["Nb", "3a", 0, 0, 0.6206], ["Fe", "3a", 0, 0, 0.3117], ["Fe", "3a", 0, 0, 0.8122], ["Fe", "9b", 0.1667, 0.8333, 0.3959], ["Fe", "9b", 0.1667, 0.8333, 0.895]], "relaxed_in": "r²SCAN", "starting_structure": "a calculated one from the Alexandria database"}, "values": {"sites": {"Zr": {"Vzz_1e21_V_per_m2": 0.12, "asymmetry": 0.0, "isotope": "91Zr", "quadrupole_coupling_size_MHz": 0.516, "highest_NQR_line_MHz": 0.155}, "Nb1": {"Vzz_1e21_V_per_m2": 3.49, "asymmetry": 0.0, "Vzz_axis": "along c (towards a neighbouring Zr)", "isotope": "93Nb", "quadrupole_coupling_size_MHz": 27.0, "highest_NQR_line_MHz": 4.5}, "Nb2": {"Vzz_1e21_V_per_m2": 0.08, "asymmetry": 0.0, "Vzz_axis": "along c (towards a neighbouring Nb)", "isotope": "93Nb", "quadrupole_coupling_size_MHz": 0.649, "highest_NQR_line_MHz": 0.108}, "Nb3": {"Vzz_1e21_V_per_m2": -2.1, "asymmetry": 0.0, "Vzz_axis": "along c (towards a neighbouring Nb)", "isotope": "93Nb", "quadrupole_coupling_size_MHz": 16.2, "highest_NQR_line_MHz": 2.71}, "Fe1": {"Vzz_1e21_V_per_m2": -5.06, "asymmetry": 0.0}, "Fe2": {"Vzz_1e21_V_per_m2": -3.96, "asymmetry": 0.0}, "Fe3": {"Vzz_1e21_V_per_m2": -5.04, "asymmetry": 0.06}, "Fe4": {"Vzz_1e21_V_per_m2": -3.89, "asymmetry": 0.08}}}, "ground_state": {"method": "r²SCAN", "program": "dft", "energy_above_hull_meV_per_atom": 19, "magnetic_order": "ferrimagnetic"}, "notes_on_the_results": {"notes": ["By Löwdin's projections, Nb1's d orbitals hold 4.42 electrons, and dxy + dx²−y² − (dxz + dyz)/2 − dz² is +0.13, with z along the axis of Vzz; Nb2's d orbitals hold 4.43 electrons, and dxy + dx²−y² − (dxz + dyz)/2 − dz² is +0.02, with z along the axis of Vzz; Nb3's d orbitals hold 4.41 electrons, and dxy + dx²−y² − (dxz + dyz)/2 − dz² is −0.13, with z along the axis of Vzz. These counts move charge from anions to cations, so they compare only between sites with like neighbours, and to about 0.03 electron. A positive imbalance makes Vzz more positive, but uneven p orbitals, which aren't counted, often outweigh it.", "At Zr, Fe1, Fe2, Fe3 and Fe4, a coarser mesh of k-points may change the gradient by up to a quarter, or by 0.04 × 10²¹ V/m² where it is small."]}, "run_times": {"this_property": ["r²SCAN single point with electric field gradients, 2 runs (12 atoms, spin-polarised): 50 s (500 k-points) and 1.8 min (1,323 k-points) on 16 vCPUs (AMD EPYC).", "r²SCAN single point (12 atoms, 512 k-points, spin-polarised): 64 s on 16 vCPUs (AMD EPYC).", "Together these used 59 vCPU-minutes."]}}